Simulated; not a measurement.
{"formula": "Hf3VGa2N2", "space_group": "P3m1", "property": "orbital make-up of the electronic states", "method": {"name": "r²SCAN, with Löwdin's projections of the states", "program": "our DFT code", "known_error": "In our tests on 61 crystals, our DFT code and VASP agreed within 0.05 eV on a centre and 1 point on a share nine times in ten, but another choice of orbitals often changes a share by 10 to 60% of itself, and typically moves a centre by 0.1 eV, or by 0.3 for an early metal's d and 0.7 for a metal's p."}, "notes": ["Our DFT code projects the states on free atoms' orbitals, made orthogonal by Löwdin's method, and our own script averages over energy, so counts and shares are approximate.", "A shell's centre is the mean energy of the middle 80% of its filled states, over all its element's atoms, and its marks are the means around their 10% and 90% points. Its count includes its share of the bonds, so a formally empty shell has one too.", "What a shell has below the lowest energy that is counted, as in the 2s bands of N, O and F, is left out, so its count can be short.", "Energies are from the Fermi level, and states are counted down to −12 eV, or −17 for Ga 4s. A shell may have gaps between its marks, so its centre is a mean and needn't be a level. Weight in a distant band can pull a mark far out, and the centre too.", "Densities of states are of both spins, and are converged to about 5%, except beside narrow peaks and in dips. Those at the Fermi level are averaged over about 0.1 eV, so beside a steep edge they take in its tail.", "The rest of the states lies in shells that aren't named, such as most elements' outer s, or in no orbital, as between the atoms. Most metals' empty p shells aren't projected on, so their neighbours' counts and shares take in part of that weight.", "These states are calculated without spin–orbit coupling, which would split Hf 5d.", "The remaining notes are on the crystal's structure and ground state.", "A non-collinear magnetic order, of which none was calculated, may be lower.", "r²SCAN can give a metal moments that are too large, or that the real one lacks, and can choose the wrong order."], "values": {"filled_shells": {"Hf 5d": {"electrons_per_atom": 2.8, "centre_eV": -3.23, "lower_mark_eV": -6.8, "upper_mark_eV": -0.6}, "V 3d": {"electrons_per_atom": 3.7, "centre_eV": -2.18, "lower_mark_eV": -5.9, "upper_mark_eV": -0.4}, "Ga 4s": {"electrons_per_atom": 1.2, "centre_eV": -6.45, "lower_mark_eV": -9.0, "upper_mark_eV": -3.5}, "Ga 4p": {"electrons_per_atom": 2.2, "centre_eV": -2.87, "lower_mark_eV": -7.2, "upper_mark_eV": -1.1}, "N 2p": {"electrons_per_atom": 4.0, "centre_eV": -5.84, "lower_mark_eV": -7.1, "upper_mark_eV": -4.4}}, "states_at_the_fermi_level_per_eV_per_atom": 0.28, "mean_states_per_eV_per_atom_in_ranges_from_the_fermi_level": {"−1.5 to 0 eV": 0.41, "−0.3 to 0 eV": 0.38, "0 to 0.3 eV": 0.32, "0 to 1.5 eV": 0.47}, "shares_at_the_fermi_level_percent": {"Hf 5d": 57, "V 3d": 24, "Ga 4p": 11, "N 2p": 4, "Ga 4s": 1, "the rest": 4}, "states_at_the_fermi_level_per_eV_per_atom_of_its_element": {"Hf 5d": 0.43, "V 3d": 0.53, "Ga 4s": 0.009, "Ga 4p": 0.12, "N 2p": 0.041}}, "structure": {"cell": {"a": 3.165, "c": 13.48}, "sites": [["Hf", "1a", 0, 0, 0], ["Hf", "1a", 0, 0, 0.3285], ["Hf", "1b", "1/3", "2/3", 0.5185], ["V", "1b", "1/3", "2/3", 0.8325], ["Ga", "1a", 0, 0, 0.6834], ["Ga", "1b", "1/3", "2/3", 0.165], ["N", "1c", "2/3", "1/3", 0.4237], ["N", "1c", "2/3", "1/3", 0.9068]], "relaxed_in": "r²SCAN", "starting_structure": "a calculated one from the Open Quantum Materials Database"}, "ground_state": {"method": "r²SCAN", "program": "our DFT code", "energy_above_hull_meV_per_atom": 110, "magnetic_order": "antiferromagnetic"}, "notes_on_the_results": {"notes": ["Within 1.5 eV of the Fermi level the density of states, per eV and atom and averaged over about 0.1 eV, is highest (0.61) at +1.35 eV. Within 1.5 eV of the Fermi level it is lowest (0.28) at −0.05 eV."]}, "run_times": {"this_property": ["Our DFT code, r²SCAN single point with density of states (16 atoms, 507 k-points, 1,728-point k-mesh for the density of states, spin-polarised): 2.6 min on 16 vCPUs (Intel Xeon)."]}}